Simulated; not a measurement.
{"formula": "Ce3Ru4Ge13", "space_group": "P4_2mc", "property": "electric field gradients and quadrupole couplings", "method": {"name": "r²SCAN", "program": "dft", "known_error": "In our tests on 74 crystals, none a known magnet or with a U, 83 quadrupole couplings lay typically 10% from the measured ones, but small ones can be far off, and in four salts with nearly degenerate d orbitals Fe's Mössbauer splittings were mostly 1.6 to 3 times too large."}, "notes": ["The gradients are for atoms at rest. Vzz is the tensor's principal value of largest size. A coupling is the size of eQVzz/h, for the isotope's tabulated quadrupole moment Q (Stone, IAEA, INDC(NDS)-0833, 2021). A site's number counts its element's sites in the structure's order.", "Spin–orbit coupling is left out, which can move the gradients at and beside Ce. In our tests it moved some heavy elements' by next to nothing, and Bi's in Bi₂Se₃ by over half.", "The gradients are those of the magnetic state, whose order, uneven filling of the orbitals or slight distortion can give a site a gradient or an asymmetry that the structure's symmetry forbids. Where it makes a site's atoms differ, the largest is given. An NQR line leaves out the hyperfine field of that order, which would split it.", "The remaining notes are on the crystal's structure and ground state.", "r²SCAN leaves the 4f electron of trivalent Ce at the Fermi level, which can make an insulator a metal. A partly filled 4f shell has several states in r²SCAN, and a calculation can end in one that is up to 0.1 eV per atom above the lowest.", "r²SCAN can give a metal moments that are too large, or that the real one lacks, and can choose the wrong order."], "caution": "Some of these results are doubtful; see the notes after them.", "structure": {"cell": {"a": 9.041, "c": 9.049}, "sites": [["Ce", "2a", 0, 0, 0], ["Ce", "4e", 0.2517, 0.5, 0.2453], ["Ru", "8f", 0.249, 0.2516, 0.4978], ["Ge", "2c", 0, 0.5, 0.7658], ["Ge", "4d", 0.3406, 0, 0.9238], ["Ge", "4d", 0.3566, 0, 0.5284], ["Ge", "4e", 0.25, 0.5, 0.619], ["Ge", "4e", 0.3264, 0.5, 0.9038], ["Ge", "8f", 0.1538, 0.1825, 0.7466]], "relaxed_in": "r²SCAN", "starting_structure": "a calculated one from the Materials Project"}, "values": {"sites": {"Ce1": {"Vzz_1e21_V_per_m2": null}, "Ce2": {"Vzz_1e21_V_per_m2": null}, "Ru": {"Vzz_1e21_V_per_m2": 2.41, "asymmetry": 0.82, "isotope": "101Ru", "quadrupole_coupling_size_MHz": 26.8, "highest_NQR_line_MHz": 7.31}, "Ge1": {"Vzz_1e21_V_per_m2": 12.7, "asymmetry": 0.02, "Vzz_axis": "at right angles to c", "isotope": "73Ge", "quadrupole_coupling_size_MHz": 60.2, "highest_NQR_line_MHz": 10.0}, "Ge2": {"Vzz_1e21_V_per_m2": 19.6, "asymmetry": 0.48, "Vzz_axis": "at 89° to its shortest bond (to Ru)", "isotope": "73Ge", "quadrupole_coupling_size_MHz": 92.7, "highest_NQR_line_MHz": 15.2}, "Ge3": {"Vzz_1e21_V_per_m2": 14.4, "asymmetry": 0.99, "isotope": "73Ge", "quadrupole_coupling_size_MHz": 68.1, "highest_NQR_line_MHz": 10.4}, "Ge4": {"Vzz_1e21_V_per_m2": -11.0, "asymmetry": 0.97, "isotope": "73Ge", "quadrupole_coupling_size_MHz": 51.9, "highest_NQR_line_MHz": 7.95}, "Ge5": {"Vzz_1e21_V_per_m2": 18.7, "asymmetry": 0.62, "isotope": "73Ge", "quadrupole_coupling_size_MHz": 88.6, "highest_NQR_line_MHz": 14.3}, "Ge6": {"Vzz_1e21_V_per_m2": 18.1, "asymmetry": 0.65, "Vzz_axis": "at right angles to c", "isotope": "73Ge", "quadrupole_coupling_size_MHz": 85.6, "highest_NQR_line_MHz": 13.8}}}, "ground_state": {"method": "r²SCAN", "program": "dft", "energy_above_hull_meV_per_atom": 68, "magnetic_order": "ferrimagnetic", "kind_of_order_is_decided_in_this_method": false}, "notes_on_the_results": {"notes": ["In 10²¹ V/m², Vzz comes out as +10.3 (asymmetry 0.28) at Ce1 and +12.1 (asymmetry 0.15) at Ce2. That isn't given as a value, since the f shell may be partly filled, and this calculation can't be relied on for which of its orbitals are filled.", "By Löwdin's projections, Ge2's p orbital along the axis of Vzz holds 0.68 electrons, and the two across it 0.95 each on average; Ge5's p orbital along the axis of Vzz holds 0.70 electrons, and the two across it 0.97 each on average; Ge6's p orbital along the axis of Vzz holds 0.70 electrons, and the two across it 0.95 each on average. These counts move charge from anions to cations, so they compare only between sites with like neighbours, and to about 0.03 electron. In our tests such counts followed large changes of a gradient, but not always those of about 10%.", "At Ru, a coarser mesh of k-points may change the gradient by up to a quarter, or by 0.04 × 10²¹ V/m² where it is small.", "Where the asymmetry is near 1, Vzz's sign and axis say little.", "The remaining notes are on the crystal's structure and ground state.", "The crystal's relaxation moved far from the starting structure.", "The crystal's relaxation began in space group Pm-3n with 40 atoms in the primitive cell, and didn't keep that symmetry.", "The magnetic order is undecided, since the lowest states are too close to rank with confidence."]}, "run_times": {"this_property": ["r²SCAN single point with electric field gradients, 2 runs (40 atoms, spin-polarised): 22 min (5×5×5 k-mesh) and 36 min (128 k-points) on 16 vCPUs (Intel Xeon).", "r²SCAN single point (40 atoms, 128 k-points, spin-polarised): 54 min on 16 vCPUs (Intel Xeon).", "Together these used 30 vCPU-hours."]}}